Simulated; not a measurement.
{"formula": "CoMnS2", "space_group": "P-4m2", "property": "electronic permittivity and Born charges", "method": {"name": "HSE06 perturbation theory, with the ions held, on the structure from r²SCAN+rVV10, in its magnetic order", "program": "dft", "known_error": "In our tests of HSE06 on 15 magnetic insulators, beside four in which it gave no value or didn't finish, the electronic permittivity was typically 6% from the measured one, and no crystal's mean error was much over 10%, except in two compounds of Eu, whose values were 20 and 51% too high, but no tested crystal was made of layers or chains."}, "notes": ["HSE06, or a U, can also open a gap in a crystal that is really a metal, and an insulator's response then doesn't apply to it.", "The indices and the reflectance, at normal incidence, hold well below the gap and above the vibrations, and the polarisability is by Clausius and Mossotti's relation. A single permittivity is a mean over directions, and the single index and the reflectance follow from the mean electronic permittivity. The principal indices are listed lowest first, and the birefringence is their spread.", "Tensors have x along a and y in the plane of a and b, and a Born tensor is that of the atom at its site's listed position, with a row for each direction of the field.", "The structure's stability wasn't tested in HSE06.", "The remaining notes are on the crystal's structure and ground state.", "Without a U, r²SCAN+rVV10 can turn an insulating sulfide or selenide with moments into a metal, as r²SCAN did GaV₄S₈ in our tests, though most such metals had no gap in HSE06 either.", "r²SCAN+rVV10 can give a metal moments that are too large, or that the real one lacks, and can choose the wrong order."], "caution": "Some of these results are doubtful; see the notes after them.", "values": {"electronic_permittivity": 6.62, "refractive_index": 2.57, "principal_refractive_indices": [2.113, 2.775, 2.775], "birefringence": 0.662, "reflectance_below_the_gap": 0.194, "electronic_polarisability_Å3_per_formula_unit": 11.8, "electronic_permittivity_tensor": [[7.7, 0, 0], [0, 7.7, 0], [0, 0, 4.46]], "born_charges_e": [{"site": "Co", "mean": 1.8, "tensor": [[2.35, 0, 0], [0, 2.35, 0], [0, 0, 0.7]]}, {"site": "Mn", "mean": 1.49, "tensor": [[1.77, 0, 0], [0, 1.77, 0], [0, 0, 0.94]]}, {"site": "S", "mean": -1.65, "tensor": [[-1.74, 0, 0], [0, -2.38, 0], [0, 0, -0.82]]}]}, "structure": {"cell": {"a": 3.972, "c": 4.786}, "sites": [["Co", "1a", 0, 0, 0], ["Mn", "1b", 0.5, 0.5, 0], ["S", "2g", 0, 0.5, 0.2565]], "relaxed_in": "r²SCAN+rVV10", "starting_structure": "a calculated one from the Alexandria database"}, "ground_state": {"method": "r²SCAN+rVV10", "program": "dft", "energy_above_hull_meV_per_atom": 160, "magnetic_order": "ferrimagnetic"}, "notes_on_the_results": {"notes": ["The crystal has no gap in r²SCAN+rVV10, and a separate run found one of 1.29 eV in HSE06.", "Where the gap without exact exchange is narrow or closed, as it is here, HSE06's electronic permittivity can be far off.", "The remaining notes are on the crystal's structure and ground state.", "The crystal's relaxation moved far from the starting structure.", "Learned potentials relaxed some other structures of this formula and put them higher, and DFT didn't calculate them, so one may still be lower."]}, "run_times": {"this_property": ["HSE06 single point (4 atoms, 96 k-points, spin-polarised): 15 s on 16 vCPUs (AMD EPYC).", "HSE06 DFPT permittivity and Born charges with their ground state (4 atoms, 96 k-points, further k-points of its own for the field's response, spin-polarised): 2.2 min on 16 vCPUs (AMD EPYC).", "Together these used 39 vCPU-minutes."]}}